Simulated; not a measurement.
{"series": "The (31-43) twin boundary in hcp crystals", "what_changes": "the crystal", "about": "These values are gathered from the members' own records, and the series may have further members that aren't given here. A pair of members is compared in the methods that have both. The methods disagree on it if two put it in opposite orders, each by more than any stated margin, and it's otherwise too close to tell if one is within that margin. Signs are counted likewise. A percentage is null where the mean size is within the margin. Agreement between methods doesn't show that they're right.", "quantities": [{"quantity": "the boundary's energy, in J/m²", "methods_and_checks": ["DFT at 0 K in the DFT code, on the lowest form that a search with potentials found, but for any that was set aside. r²SCAN relaxed it, and PBEsol and RPBE are single points, scaled to their own bulk volumes. The parted faces keep the boundary's repeat, with no larger reconstruction, and may keep part of the boundary. This sort missed its lab check, of clean boundaries in metals. The median of three of our higher-energy boundaries stood for a polycrystal. The energies were measured hot, and ours are at 0 K. Works of separation are unchecked."], "members": [{"member": "Hf", "note": "The grains are distorted even in their middles (an atom's neighbours lie up to 0.21 Å from their places), so the two boundaries interact. 56% of the cell's atoms fit neither grain, so this is a wide layer, perhaps of another phase, whose energy needn't be a sharp boundary's and may depend on the cell.", "r²SCAN": 0.919, "PBEsol": 0.856, "RPBE": 0.855}, {"member": "Os", "r²SCAN": 2.638, "PBEsol": 2.755, "RPBE": 2.428}, {"member": "Re", "r²SCAN": 1.615, "PBEsol": 1.808, "RPBE": 1.585}, {"member": "Ru", "r²SCAN": 2.057, "PBEsol": 2.198, "RPBE": 1.88}, {"member": "Ti", "note": "In our r²SCAN single points the ω phase lies about 15 meV an atom below hcp, so an ω-like core would be favoured. The grains are distorted even in their middles (an atom's neighbours lie up to 0.16 Å from their places), so the two boundaries interact. 60% of the cell's atoms fit neither grain, so this is a wide layer, perhaps of another phase, whose energy needn't be a sharp boundary's and may depend on the cell.", "r²SCAN": 0.69, "PBEsol": 0.671, "RPBE": 0.686}, {"member": "Zr", "note": "In our r²SCAN single points the ω phase lies about 15 meV an atom below hcp, so an ω-like core would be favoured. With all its atoms free, the cleaved cell's thin grains or its second boundary changed, and r²SCAN's work of separation was 2.37 J/m². So the half of it around that boundary was held, which can leave the work a few per cent high. The grains are distorted even in their middles (an atom's neighbours lie up to 0.21 Å from their places), so the two boundaries interact. 56% of the cell's atoms fit neither grain, so this is a wide layer, perhaps of another phase, whose energy needn't be a sharp boundary's and may depend on the cell.", "r²SCAN": 0.618, "PBEsol": 0.579, "RPBE": 0.605}], "agreement": {"margin": 0.02, "all methods": {"on_each_member's_sign": {"agree": 6, "disagree": 0}, "on_each_pair's_order": {"agree": 15, "disagree": 0}}, "PBEsol against r²SCAN": {"on_each_member's_sign": {"agree": 6, "disagree": 0}, "on_each_pair's_order": {"agree": 15, "disagree": 0}, "mean_difference": 0.055, "mean_absolute_difference_as_percent_of_the_mean_size": 6.7, "mean_absolute_difference_in_changes_between_members_as_percent_of_their_mean_size": 13.1}, "RPBE against r²SCAN": {"on_each_member's_sign": {"agree": 6, "disagree": 0}, "on_each_pair's_order": {"agree": 15, "disagree": 0}, "mean_difference": -0.083, "mean_absolute_difference_as_percent_of_the_mean_size": 5.8, "mean_absolute_difference_in_changes_between_members_as_percent_of_their_mean_size": 10.4}}}, {"quantity": "the work of separation, in J/m²", "methods_and_checks": ["DFT at 0 K in the DFT code, on the lowest form that a search with potentials found, but for any that was set aside. r²SCAN relaxed it, and PBEsol and RPBE are single points, scaled to their own bulk volumes. The parted faces keep the boundary's repeat, with no larger reconstruction, and may keep part of the boundary. This sort missed its lab check, of clean boundaries in metals. The median of three of our higher-energy boundaries stood for a polycrystal. The energies were measured hot, and ours are at 0 K. Works of separation are unchecked."], "members": [{"member": "Hf", "note": "The grains are distorted even in their middles (an atom's neighbours lie up to 0.21 Å from their places), so the two boundaries interact. 56% of the cell's atoms fit neither grain, so this is a wide layer, perhaps of another phase, whose energy needn't be a sharp boundary's and may depend on the cell.", "r²SCAN": 3.25, "PBEsol": 3.33, "RPBE": 2.71}, {"member": "Os", "r²SCAN": 5.5, "PBEsol": 5.77, "RPBE": 4.67}, {"member": "Re", "r²SCAN": 5.7, "PBEsol": 5.96, "RPBE": 4.92}, {"member": "Ru", "r²SCAN": 4.78, "PBEsol": 5.11, "RPBE": 3.96}, {"member": "Ti", "note": "In our r²SCAN single points the ω phase lies about 15 meV an atom below hcp, so an ω-like core would be favoured. The grains are distorted even in their middles (an atom's neighbours lie up to 0.16 Å from their places), so the two boundaries interact. 60% of the cell's atoms fit neither grain, so this is a wide layer, perhaps of another phase, whose energy needn't be a sharp boundary's and may depend on the cell.", "r²SCAN": 3.48, "PBEsol": 3.81, "RPBE": 3.06}, {"member": "Zr", "note": "In our r²SCAN single points the ω phase lies about 15 meV an atom below hcp, so an ω-like core would be favoured. With all its atoms free, the cleaved cell's thin grains or its second boundary changed, and r²SCAN's work of separation was 2.37 J/m². So the half of it around that boundary was held, which can leave the work a few per cent high. The grains are distorted even in their middles (an atom's neighbours lie up to 0.21 Å from their places), so the two boundaries interact. 56% of the cell's atoms fit neither grain, so this is a wide layer, perhaps of another phase, whose energy needn't be a sharp boundary's and may depend on the cell.", "r²SCAN": 3.02, "PBEsol": 3.18, "RPBE": 2.58}], "agreement": {"margin": 0.04, "all methods": {"on_each_member's_sign": {"agree": 6, "disagree": 0}, "on_each_pair's_order": {"agree": 15, "disagree": 0}}, "PBEsol against r²SCAN": {"on_each_member's_sign": {"agree": 6, "disagree": 0}, "on_each_pair's_order": {"agree": 15, "disagree": 0}, "mean_difference": 0.238, "mean_absolute_difference_as_percent_of_the_mean_size": 5.6, "mean_absolute_difference_in_changes_between_members_as_percent_of_their_mean_size": 8.3}, "RPBE against r²SCAN": {"on_each_member's_sign": {"agree": 6, "disagree": 0}, "on_each_pair's_order": {"agree": 15, "disagree": 0}, "mean_difference": -0.638, "mean_absolute_difference_as_percent_of_the_mean_size": 14.9, "mean_absolute_difference_in_changes_between_members_as_percent_of_their_mean_size": 16.0}}}, {"quantity": "the excess volume, in Å³/Å²", "methods_and_checks": ["DFT at 0 K in the DFT code, on the lowest form that a search with potentials found, but for any that was set aside. r²SCAN relaxed it, and PBEsol and RPBE are single points, scaled to their own bulk volumes. The parted faces keep the boundary's repeat, with no larger reconstruction, and may keep part of the boundary. This sort missed its lab check, of clean boundaries in metals. The median of three of our higher-energy boundaries stood for a polycrystal. The energies were measured hot, and ours are at 0 K. Works of separation are unchecked."], "members": [{"member": "Hf", "note": "The grains are distorted even in their middles (an atom's neighbours lie up to 0.21 Å from their places), so the two boundaries interact. 56% of the cell's atoms fit neither grain, so this is a wide layer, perhaps of another phase, whose energy needn't be a sharp boundary's and may depend on the cell.", "r²SCAN": 0.18}, {"member": "Os", "r²SCAN": 0.33}, {"member": "Re", "r²SCAN": 0.21}, {"member": "Ru", "r²SCAN": 0.28}, {"member": "Ti", "note": "In our r²SCAN single points the ω phase lies about 15 meV an atom below hcp, so an ω-like core would be favoured. The grains are distorted even in their middles (an atom's neighbours lie up to 0.16 Å from their places), so the two boundaries interact. 60% of the cell's atoms fit neither grain, so this is a wide layer, perhaps of another phase, whose energy needn't be a sharp boundary's and may depend on the cell.", "r²SCAN": 0.17}, {"member": "Zr", "note": "In our r²SCAN single points the ω phase lies about 15 meV an atom below hcp, so an ω-like core would be favoured. With all its atoms free, the cleaved cell's thin grains or its second boundary changed, and r²SCAN's work of separation was 2.37 J/m². So the half of it around that boundary was held, which can leave the work a few per cent high. The grains are distorted even in their middles (an atom's neighbours lie up to 0.21 Å from their places), so the two boundaries interact. 56% of the cell's atoms fit neither grain, so this is a wide layer, perhaps of another phase, whose energy needn't be a sharp boundary's and may depend on the cell.", "r²SCAN": 0.07}]}]}